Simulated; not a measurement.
{"fragment": "Pt(CH2CHCH2)2", "formula": "PtC6H10", "face": "PtSi(011)", "about": "Part of a network of reactions for the thermal atomic layer deposition of PtSi on itself. The slab was cut from the crystal at rev-vdW-DF2's lattice (a = 5.657, b = 3.626, c = 5.967 Å), and is 8.2 Å thick, with its lowest 50% of atoms held and Si outermost. In rev-vdW-DF2 it had the lowest surface energy of 37 endings of 9 low-index faces that aren't polar, each in its smallest cell, at chemical potentials midway between those of the film's equilibria with its two neighbouring solids. In rev-vdW-DF2's tests of this slab with Cl, CO and an adatom, a finer k-mesh than the energies' moved an energy of adsorption by up to 0.02 eV (1.4%), and more held layers by 0.11 eV (9.7%), where the percentages are of those energies' mean size.", "method": "Plane-wave PAW DFT. rev-vdW-DF2 made the structures and vibrations, from starts that learned potentials proposed, and r²SCAN+rVV10, optB88-vdW and RPBE are single points on those structures. optB88-vdW is close kin to rev-vdW-DF2, so their agreement shows little, and RPBE has no dispersion, so it binds large fragments too weakly. A star marks what is adsorbed. Each fragment is alone in its cell on a clean face, where a film that grows is crowded and rough. Energies are electronic, with no zero-point energy unless they say so. The slab is Pt48Si48, with its lowest 48 atoms held, in a cell of 1.58 nm² by 25 Å, with a dipole correction. Its k-mesh is 2×2 shifted for structures and 2×2 shifted for energies, which are extrapolated from a Gaussian smearing of 0.2 eV. Each energy had a search for lower electronic states. rev-vdW-DF2's also tested for a magnet, and the other methods have spin only where it found one. Free molecules and solids were relaxed in rev-vdW-DF2 too, in cells and meshes of their own, and each method has one cutoff for them and the slab. Atoms count as bonded within 1.22 times the sum of their covalent radii plus 0.1 Å, and hollows of different stacking aren't told apart. Wavenumbers are with the slab held still, so by the reduced mass the stretch of a bond to one of its atoms is too low, by up to about half where that atom is much the lighter.", "search": "The learned potential PET-MAD relaxed 112 starts, which were made by bringing the free molecule down onto the face, and as that could put its centre on the slab, 72 more that were docked. It then tried 96 changes to the lowest. Another learned potential relaxed 144 more starts. DFT relaxed 4 of the proposed structures.", "known_errors": ["Against 9 binding energies of H, O and small molecules on Ru, Rh and Ir, derived from measurements, the mean absolute error was 0.33 eV (29% of the mean size) in rev-vdW-DF2, 0.49 (43%) in r²SCAN+rVV10, 0.33 (29%) in optB88-vdW and 0.29 (25%) in RPBE. In rev-vdW-DF2, all of them were too strong. RPBE's error is mostly that of NH₃ and two alkanes, which it binds too weakly or not at all. In rev-vdW-DF2, 7 differences between them of over 0.2 eV (0.61 on average) were 25% off, and 100% had the right sign. So rev-vdW-DF2 missed our pass mark (0.2 eV and 25%, with differences under 50% off and 85% right in sign). Trends between faces are barely tested. No measured case had a halogen, a precursor or a large ligand, or was on Mo or a compound.", "In all 26 whole reactions that were checked against tabulated enthalpies (of metal halides, carbonyls and RuO₄), all four methods put the way from the gaseous precursor to the film too far uphill, by a mean 1.6 to 1.9 eV a molecule (47% to 57% of the mean size). Their spread doesn't show this error, and how it's shared among the steps is unknown.", "A random 75 early fragments were searched again, about three times as hard and from another seed. In rev-vdW-DF2 that found a state over 0.1 eV lower (3% of a mean formation energy) in 6 of them, by at most 0.8 eV. The larger ones among them had had about 50 to 65 starts on PET-MAD, where later ones have 112."], "adsorption_energy_eV": {"reaction": "Pt(CH2CHCH2)2(g) → Pt(CH2CHCH2)2*", "rev-vdW-DF2": -3.88, "r²SCAN+rVV10": -4.45, "optB88-vdW": -3.94, "RPBE": -2.41, "range": "2.04 eV, 56% of their mean size (0.57 eV without RPBE)", "signs": "agree"}, "formation_energy_eV": {"reaction": "Pt(solid) + 6 CH4(g) → Pt(CH2CHCH2)2* + 7 H2(g)", "rev-vdW-DF2": 3.71, "r²SCAN+rVV10": 3.92, "optB88-vdW": 3.63, "RPBE": 5.37, "range": "1.74 eV, 42% of their mean size (0.29 eV without RPBE)", "signs": "agree"}, "desorption": {"about": "Whole, by detailed balance with an ideal gas, assuming that every collision sticks with no barrier, on 15 sites a nm². It may react sooner. The adsorbate's atoms vibrate harmonically on a rigid slab, with imaginary modes and those under 50 cm⁻¹ raised to that, which understates the entropy of what is loosely bound.", "°C": [200, 300, 400], "rev-vdW-DF2_zero_point_change_on_adsorbing_eV": 0.03, "free_energy_of_adsorption_at_10_Pa_eV": {"rev-vdW-DF2": [-2.48, -2.2, -1.92], "r²SCAN+rVV10": [-3.05, -2.77, -2.49], "optB88-vdW": [-2.53, -2.25, -1.97], "RPBE": [-1.01, -0.73, -0.45]}, "log10_rate_constant_per_s": {"rev-vdW-DF2": [-22.7, -15.7, -10.8], "r²SCAN+rVV10": [-28.8, -20.7, -15.0], "optB88-vdW": [-23.3, -16.2, -11.2], "RPBE": [-7.1, -2.8, 0.2], "range": [21.7, 17.9, 15.2], "range_without_RPBE": [6.1, 5.0, 4.2]}}, "in_rev-vdW-DF2": {"bonded": "Pt to 2 Pt and 1 Si; C to 1 Si (×2)", "bonds_to_the_slab_Å": {"Pt1–Si(s)": [2.38], "Pt1–Pt(s)": [2.89, 2.96], "C7–Si(s)": [1.9], "C15–Si(s)": [1.9]}, "own_bonds_Å": {"Pt1–C2": 2.19, "Pt1–C5": 2.35, "C2–C5": 1.4, "C5–C7": 1.5, "Pt1–C10": 2.18, "Pt1–C13": 2.38, "C10–C13": 1.4, "C13–C15": 1.5}, "bader_charge_e": -1.37, "bader_charges_e": {"Pt1": -0.19, "C2": -0.08, "C5": -0.05, "C7": -0.63, "C10": -0.07, "C13": -0.06, "C15": -0.63}, "work_function_eV": {"clean": 5.07, "with_it": 4.3}, "d_band_centre_of_the_bonded_atoms_when_clean_eV": -3.4, "largest_move_of_a_slab_atom_Å": 0.09, "wavenumbers_cm-1": "45 57 65 105 126 143 154 159 234 297 298 337 364 406 414 600 610 690 693 767 769 881 889 932 950 956 972 1020 1028 1115 1116 1164 1172 1238 1241 1358 1360 1387 1391 1483 1489 2914 2916 2967 2968 3016 3022 3028 3039 3097 3107", "poses_and_their_eV_above_it_on_the_structures_mesh": [["Pt to 2 Pt and 1 Si; C to 1 Si (×2)", 0.0], ["Pt to 2 Pt and 1 Si; C to 1 Si (×2)", 0.05], ["Pt to 2 Pt and 1 Si; C to 1 Si (×2)", 0.13], ["Pt to 2 Pt and 1 Si; C to 1 Si (×2)", 0.2]], "structure_Å": "Pt1 0.00 0.00 1.51; C2 -0.55 -1.28 3.20; H3 -1.32 -0.79 3.80; H4 0.39 -1.50 3.71; C5 -0.94 -2.07 2.11; H6 -0.21 -2.78 1.71; C7 -2.37 -2.38 1.78; H8 -2.61 -3.39 2.15; H9 -3.05 -1.67 2.27; C10 1.07 1.02 3.11; H11 1.73 0.26 3.53; H12 0.36 1.46 3.81; C13 1.51 1.77 2.01; H14 2.45 1.46 1.54; C15 1.11 3.19 1.78; H16 1.87 3.87 2.20; H17 0.15 3.42 2.27; Pt(s) -0.82 -1.12 -1.11; Pt(s) 0.68 1.28 -1.00; Si(s) -1.60 1.02 0.08; Si(s) -2.76 -2.32 -0.08; Si(s) 0.88 3.59 -0.06"}, "run_times": ["a search for a fragment's poses with the learned potential PET-MAD (113 atoms): 1,345 s on 16 vCPUs (AMD EPYC).", "relaxations with a learned potential, and not DFT (113 atoms): 35 s on one shared H100.", "rev-vdW-DF2 relaxation of a slab, 5 runs (96 to 113 atoms): 43 to 330 s each on 16 vCPUs (AMD EPYC).", "rev-vdW-DF2 single point on a slab, with a search for lower electronic states, 3 runs (96 to 113 atoms): 25 to 297 s each on 16 vCPUs (AMD EPYC).", "r²SCAN+rVV10 single point on a slab, with a search for lower electronic states, 2 runs (96 to 113 atoms): 137 to 167 s each on 16 vCPUs (AMD EPYC).", "optB88-vdW single point on a slab, with a search for lower electronic states, 2 runs (96 to 113 atoms): 42 to 49 s each on 16 vCPUs (AMD EPYC).", "RPBE single point on a slab, with a search for lower electronic states, 2 runs (96 to 113 atoms): 25 to 35 s each on 16 vCPUs (AMD EPYC).", "rev-vdW-DF2 force constants of an adsorbate by finite differences in the DFT code, 3 runs (113 atoms): 718 to 3,017 s each on 16 vCPUs (AMD EPYC, Intel Xeon)."]}